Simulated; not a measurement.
{"formula": "Cu3NiO(PO4)2", "space_group": "P2_1/c", "property": "relaxed structure and formation energy", "method": {"name": "r²SCAN+U (U = 3 eV on Cu and 2.4 eV on Ni)", "program": "dft", "known_error": "On oxides, oxysalts and halides of mono- and divalent Cu in our tests, each left out of the fit of its elements' energies, it missed measured formation enthalpies by 0.02 eV per atom on average. Its competing phases and elements may have used one too. Put on one zero, their energies agreed within 0.13 meV per atom in nine of ten, but about one magnetic run in fifty ended in another state."}, "notes": ["A learned potential took the relaxation's first steps, and DFT finished it. No distortion of lower symmetry was looked for, except any that an order of spins or orbitals brings, so the crystal may be unstable against one.", "The hull is built from a list of measured and predicted phases of these elements, in the same method. Most of those were relaxed by a learned potential and then loosely by DFT, which in a few left the potential's cell as it was.", "The energies of the metals with a U, and of O₂, F₂ and Cl₂, each have a shift that is fitted to measured formation enthalpies.", "A label such as Cu1 counts that element's sites, in the structure's order.", "The formation energy is relative to Cu's fitted energy, Ni's fitted energy, black P (measured enthalpies usually start from red P or else from white P, which lies higher) and O₂'s fitted energy.", "Our list of phases has no other structure of this formula, so none was compared.", "In our tests on ten oxides and oxychlorides of divalent Cu, the gap in r²SCAN with a U missed measured ones by 0.4 eV on average, and was from 1.0 too narrow to 0.4 too wide.", "r²SCAN+U can choose the wrong magnetic order, or give one to a crystal that really has none.", "Where Cu is beyond divalent, the gap and the moments can be false: r²SCAN with a U gave both to LaCuO₃, whose films are paramagnetic metals (Wang et al., arXiv:2504.07369, 2025)."], "caution": "Some of these results are doubtful; see the notes after them.", "structure": {"cell": {"a": 8.214, "b": 9.865, "c": 9.761, "beta": 126.38}, "sites": [["Cu", "4e", 0.0761, 0.0521, 0.4017], ["Cu", "4e", 0.2593, 0.1891, 0.2522], ["Cu", "4e", 0.4222, 0.6072, 0.875], ["Ni", "4e", 0.2691, 0.6446, 0.5018], ["P", "4e", 0.0319, 0.1569, 0.864], ["P", "4e", 0.3887, 0.5989, 0.2465], ["O", "4e", 0.0038, 0.752, 0.2832], ["O", "4e", 0.1088, 0.019, 0.8521], ["O", "4e", 0.1642, 0.5629, 0.108], ["O", "4e", 0.1662, 0.6351, 0.6543], ["O", "4e", 0.1781, 0.2354, 0.0292], ["O", "4e", 0.3195, 0.062, 0.4214], ["O", "4e", 0.4146, 0.6779, 0.3942], ["O", "4e", 0.4501, 0.6923, 0.155], ["O", "4e", 0.4864, 0.53, 0.6974]], "relaxed_in": "r²SCAN+U (U = 3 eV on Cu and 2.4 eV on Ni)", "before_relaxation": {"source": "a calculated one from the Materials Project", "space_group": "P2_1/c", "cell": {"a": 8.316, "b": 10.001, "c": 9.884, "beta": 126.37}, "sites": [["Cu", "4e", 0.0783, 0.0552, 0.402], ["Cu", "4e", 0.2595, 0.1884, 0.254], ["Cu", "4e", 0.4178, 0.6072, 0.8755], ["Ni", "4e", 0.2707, 0.6391, 0.5009], ["P", "4e", 0.0332, 0.1597, 0.8661], ["P", "4e", 0.3869, 0.6, 0.2423], ["O", "4e", 0.0063, 0.7455, 0.2799], ["O", "4e", 0.1137, 0.0251, 0.8517], ["O", "4e", 0.1633, 0.5625, 0.1041], ["O", "4e", 0.1629, 0.6329, 0.6509], ["O", "4e", 0.1787, 0.2375, 0.0317], ["O", "4e", 0.3221, 0.0614, 0.4239], ["O", "4e", 0.4116, 0.6771, 0.39], ["O", "4e", 0.446, 0.6946, 0.1506], ["O", "4e", 0.4846, 0.5264, 0.6993]]}}, "values": {"formation_energy_eV_per_atom": -1.71, "energy_above_hull_meV_per_atom": 0, "band_gap_eV": 1.97, "gap_is_direct": false, "least_direct_gap_eV": 2.01, "density_g_per_cm3": 4.75, "volume_Å3_per_atom": 10.61, "magnetic_order": "antiferromagnetic", "kind_of_order_is_decided_in_this_method": true, "net_moment_μB_per_formula_unit": 0.0, "dimensions_of_bonding": 3, "is_polar": false, "nearest_neighbours_Å": {"P–O": 1.52, "Cu–O": 1.89, "Ni–O": 2.02}, "neighbours": {"Cu1": "6 O at 1.89 to 2.48 Å", "Cu2": "4 O at 1.89 to 2.07 Å [CuO₄, with angles of 90 to 157°]", "Cu3": "6 O (5 at 1.91 to 2.23 and 1 at 2.74 Å) [1 more O at 3.03 Å]", "Ni": "6 O at 2.02 to 2.22 Å [NiO₆ octahedron, angles 79 to 101°]", "P1 and P2": "4 O at 1.52 to 1.57 Å", "O1 and O8": "1 P at 1.56 to 1.57 Å, 2 Cu (1 at 1.99 to 2.07 and 1 at 2.48 to 2.74 Å) and 1 Ni at 2.10 to 2.22 Å", "O2, O4 and O7": "1 P at 1.53 to 1.54 Å, 1 Ni at 2.03 to 2.10 Å and 1 Cu at 1.94 to 2.13 Å", "O3": "1 P at 1.55 Å and 2 Cu at 1.92 and 2.03 Å", "O5": "1 P at 1.53 Å and 2 Cu at 1.92 and 2.32 Å", "O6": "4 Cu (2 at 1.89, 1 at 1.91 and 1 at 2.04 Å)", "O9": "1 P at 1.52 Å, 1 Ni at 2.02 Å and 1 Cu at 2.23 Å"}, "shortest_distances_of_other_pairs_Å": {"Cu–P": 2.89, "Cu–Cu": 2.89, "Cu–Ni": 3.09}, "lowest_mixture_of_other_formulas": [{"formula": "Cu3(PO4)2", "space_group": "P-1", "share_of_atoms": 0.433, "formation_energy_eV_per_atom": -1.772, "structure_is_from": "the Materials Project"}, {"formula": "CuNi2(PO4)2", "space_group": "P2_1/c", "share_of_atoms": 0.433, "formation_energy_eV_per_atom": -1.923, "structure_is_from": "the Materials Project"}, {"formula": "CuO", "space_group": "C2/c", "share_of_atoms": 0.133, "formation_energy_eV_per_atom": -0.813, "structure_is_from": "the Materials Project"}], "energy_above_that_mixture_meV_per_atom": -1}, "notes_on_the_results": {"notes": ["The relaxed crystal is itself among the listed phases, one from the Materials Project, and the Materials Project or the COD lists a sample in its space group.", "Occupations of the d shells' natural orbitals, out of 1 for each spin, with U = 3 eV on Cu and 2.4 eV on Ni: Cu1, majority 1.00 × 2, 0.99 × 3 and minority 1.00 × 3, 0.99, 0.29; Cu2, majority 1.00 × 2, 0.99 × 3 and minority 1.00 × 2, 0.99 × 2, 0.33; Cu3, majority 1.00 × 3, 0.99 × 2 and minority 1.00 × 2, 0.99 × 2, 0.31; Ni, majority 1.00 × 3, 0.99 × 2 and minority 1.00 × 3, 0.12, 0.11.", "The electrons with a U may settle in several states, and this is the lowest that a search found in this cell.", "The band gap is indirect, from the zone-boundary point k = (0, 0.5, 0) to the zone-boundary point k = (0, 0.5, 0.5). The least direct gap lies at the zone-boundary point k = (0, 0, 0.5). Here k is in the reciprocal axes of the conventional cell."]}, "run_times": {"relaxation_and_ground_state": ["The learned potential PET-OMat, first guess at the structure, which DFT may not use (60 atoms): 13 s on 4 vCPUs (AMD EPYC).", "r²SCAN+U single point, 70 runs: from 16 s (60 atoms, 16 k-points, light settings) to 1.7 min (60 atoms, 60 k-points, spin-polarised) on 16 vCPUs, summing to 47 min.", "r²SCAN+U search for the lowest filling of the orbitals, 2 runs (60 atoms, 6 k-points, spin-polarised, light settings): 42 s to 2.5 min each on 16 vCPUs (AMD EPYC).", "r²SCAN+U relaxation, 3 runs (60 atoms, 16 k-points, spin-polarised): from 62 s (7 steps) to 84 s (6 steps) on 16 vCPUs (AMD EPYC), summing to 3.7 min.", "r²SCAN+U single point with band energies, 2 runs (60 atoms, 60 k-points, spin-polarised): 2.5 min (bands at 51 k-points) and 4.0 min (bands at 95 k-points) on 16 vCPUs (AMD EPYC).", "Together these used 16 vCPU-hours."]}}